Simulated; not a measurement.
{"formula": "Na2Sc2ZrSe6", "space_group": "C2/m", "property": "spin–orbit splittings at the band edges", "method": {"name": "r²SCAN with spin–orbit coupling", "program": "dft", "known_error": "In our tests on 11 semiconductors with no atom heavier than tellurium, r²SCAN's split-off energies were typically 5% under the measured ones (in Carrier and Wei, arXiv:cond-mat/0403409), while its gaps are usually too narrow, and its spin splittings have had only one test against measurement (Sakano et al., arXiv:1205.3005)."}, "notes": ["The bands, and so the gap, were made self-consistent with spin–orbit coupling, with no atom moved.", "The crystal has an inversion, which with time reversal keeps every level twofold, so no band's spins are split.", "Coordinates of k are in the reciprocal axes of the conventional cell.", "The remaining notes are on the crystal's structure and ground state.", "The gap in r²SCAN+rVV10 is typically 20 to 30% too narrow, by our tests."], "caution": "Some of these results are doubtful; see the notes after them.", "values": {"r²SCAN_gap_without_the_coupling_eV": 1.28, "r²SCAN_gap_with_the_coupling_eV": 1.14, "valence_top_at": "Γ", "conduction_bottom_at": "zone-boundary point k = (0.5, 0.5, −0.5)", "valence_spin_splitting_meV": 0, "valence_spin_splitting_coefficient_α_eV_Å": 0, "conduction_spin_splitting_meV": 0, "conduction_spin_splitting_coefficient_α_eV_Å": 0}, "structure": {"cell": {"a": 6.696, "b": 11.592, "c": 7.264, "beta": 107.98}, "sites": [["Na", "4g", 0, 0.1669, 0], ["Sc", "4h", 0, 0.3329, 0.5], ["Zr", "2c", 0, 0, 0.5], ["Se", "4i", 0.2591, 0, 0.2792], ["Se", "8j", 0.2405, 0.1652, 0.7215]], "relaxed_in": "r²SCAN+rVV10", "starting_structure": "a calculated one from the Alexandria database"}, "ground_state": {"method": "r²SCAN+rVV10", "program": "dft", "energy_above_hull_meV_per_atom": 6, "magnetic_order": "none"}, "notes_on_the_results": {"notes": ["Without the coupling, the valence edge at Γ has three levels within 508 meV. With it, the second pair of levels there lies 208 meV lower than the first, and the third 742 meV lower. The closest fit to one threefold level has a split-off energy of 432 meV. That doesn't count as a value, since levels so far apart may be unrelated, and fit by chance.", "Without the coupling, the conduction edge isn't a threefold level that lies clear of the other bands, so it gets no split-off energy."]}, "run_times": {"this_property": ["r²SCAN single point, 2 runs (11 atoms): 7 s (32 k-points) and 23 s (180 k-points) on 4 vCPUs (AMD EPYC).", "r²SCAN single point with band energies (11 atoms, 32 k-points, bands at 83 k-points): 9 s on 16 vCPUs (AMD EPYC).", "r²SCAN single point with band energies, 2 runs (11 atoms, 32 k-points): 8 s (bands at 30 k-points) and 8 s (bands at 15 k-points) on 4 vCPUs (AMD EPYC).", "r²SCAN+SOC single point with band energies (11 atoms, 32 k-points, with a search for the band edges over many further k-points): 13 s on 16 vCPUs (AMD EPYC).", "Together these used 8.9 vCPU-minutes."]}}